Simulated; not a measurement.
{"formula": "In2O3", "space_group": "Ia-3", "property": "point defect", "of": {"defect": "interstitial H"}, "method": {"name": "r²SCAN supercell at one k-point, searched from several starting structures in PBEsol, corrected for its size, and set against HSE06's band edges, with the energies of the states that are stable or nearly so from a larger supercell of 160 atoms", "program": "VASP 6.6.1, with our DFT code for the band edges and the permittivity, and pydefect 0.10.1 for the correction", "known_error": "Hydrogen's levels were 0.07 eV from measured ones on average in eight semiconductors; formation energies were 0.5 eV off for Schottky and Frenkel pairs, nearly all in halides, and a like calculation of neutral oxygen vacancies was 0.8 eV off; those tests had no larger supercell."}, "notes": ["Only its likeliest places were calculated, so a lower one may have been missed. Only the nearest neighbours are listed, so longer bonds may be left out. HSE06 often makes so wide a gap too narrow, by a few tenths of an eV or, in the widest, by over 2 eV, so levels may lie further from one edge or both than is given, and one just inside the true gap may be missed. The edges' error also passes into the formation energies of charged states, and of those with a shallow or localised carrier.", "The remaining notes are on the crystal's structure and ground state.", "The gap of an oxide of Zn, Cd, In or tetravalent Sn in r²SCAN is often half the real one."], "caution": "Some of these results are doubtful; see the notes after them.", "values": {"host_band_gap_eV": 2.6, "stable_charges": [1, 0], "transition_levels": [{"charges": "+1/0", "above_valence_band_eV": 2.57, "below_conduction_band_eV": 0.03, "kind": "shallow donor"}], "formation_energy_with_fermi_level_at_valence_band_top_eV": {"+1": -1.8, "0": 0.77}, "formation_energy_with_fermi_level_in_mid_gap_eV": -0.5, "growth_for_these_energies": {"favours_the_defect": "most", "chemical_potentials_from_elements_at_0_K_eV": {"H": -0.71}, "in_equilibrium_with": ["H₂ gas at 1000 K and 1 bar"]}}, "structure": {"cell": {"a": 10.158}, "sites": [["In", "8a", 0, 0, 0], ["In", "24d", 0.2839, 0, 0.25], ["O", "48e", 0.0954, 0.1402, 0.6321]], "relaxed_in": "r²SCAN", "starting_structure": "a measured one from the Crystallography Open Database"}, "ground_state": {"method": "r²SCAN", "program": "our DFT code", "energy_above_hull_meV_per_atom": 0, "magnetic_order": "none"}, "notes_on_the_results": {"notes": ["Charges from +1 to −1 were calculated, in a supercell of 80 atoms whose images lie 10.2 Å apart. There, at one mean-value k-point, away from Γ, VASP relaxed 13 defect structures with PBEsol, and then, with r²SCAN, the best at each charge that the defect held. A relaxation stops, often at its first step in the second functional, once it is predicted to gain under 4 meV more in the first or 8 meV in the second, and that gain is counted. One that runs out of steps may have up to 50 meV left. The size correction (after Kumagai and Oba) uses a static permittivity of 10.5.", "Aligned by the mean electrostatic potential, HSE06's valence-band top lies 0.72 eV below r²SCAN's, and its conduction-band bottom 0.21 eV above r²SCAN's, whose gap is 1.66 eV with the supercell's settings. Unless it is said below, a deep level stays put while those edges move, so its depth changes by that edge's shift.", "With r²SCAN, VASP also relaxed the states that are stable or nearly so in a larger supercell, of 160 atoms whose images lie 14.4 Å apart, and corrected them likewise. That changed their energies by +0.01 eV at +1. The results include those changes, while the structures and any other state's energy are the first cell's. Counting from the valence-band top, the first cell alone gave (+1/0) shallow, about 0.026 eV from the conduction-band bottom by a hydrogen-like model.", "The level (+1/0) is shallow: no deeper state of its electron was found by a search that began in PBEsol, and a hydrogen-like model with a calculated band mass of 0.21 free-electron masses binds it by roughly 0.026 eV.", "At a charge of +1, it has 1 O at 1.00 Å.", "With the Fermi level at the valence-band top, the formation energy is 5.60 eV at a charge of −1. By these runs that charge is never stable, and in a larger cell the defect may not keep it.", "H₂ is taken as no richer than at 1000 K and 1 bar, and all else is at 0 K. Steam and hydrogen's other gaseous compounds are counted only as solids at 0 K, so in a crystal that hydrogen reduces easily the true formation energy is higher. With the Fermi level less than 1.80 eV above the valence-band top its energy is below zero, so it would form until it had pushed the Fermi level back."]}, "run_times": {"this_property": ["Our DFT code, r²SCAN single point (40 atoms, 3×3×3 k-mesh): 7 s on 4 vCPUs (AMD EPYC).", "Our DFT code, HSE06 single point with band energies (40 atoms, 3×3×3 k-mesh, bands at 4 k-points): 1.7 min on 32 vCPUs (AMD EPYC).", "Our DFT code, r²SCAN single point with band energies (40 atoms, 32 k-points, bands at 4 k-points): 18 s on 4 vCPUs (AMD EPYC).", "Our DFT code, r²SCAN DFPT Γ-point phonons, permittivity and Born charges with their ground state (40 atoms, 3×3×3 k-mesh, 3×3×3 k-mesh for the density and further k-points of its own for the field's response): 2.6 min on 16 vCPUs (AMD EPYC).", "pydefect, finite-size charge corrections, 14 runs: 1 to 2 s each on 4 vCPUs, summing to 27 s.", "Its runs, timed or not, include those on the perfect crystal, and any on an element, but not those behind its hull of competing phases."]}}